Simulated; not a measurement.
{"formula": "C16H12Ag2N8", "space_group": "P-1", "property": "band gap", "method": {"name": "HSE06, without phonons or spin–orbit coupling, but for the values that name the coupling", "program": "dft", "known_error": "In our tests on 80 compounds of Cu or Ag, HSE06 missed the measured gap by 0.35 eV on average, and was usually too narrow."}, "notes": ["Coordinates of k are in the reciprocal axes of the conventional cell."], "structure": {"cell": {"a": 7.077, "b": 8.074, "c": 8.192, "alpha": 88.59, "beta": 71.57, "gamma": 72.58}, "sites": [["Ag", "2i", 0.0347, 0.3822, 0.2099], ["C", "2i", 0.1969, 0.8168, 0.4811], ["C", "2i", 0.2298, 0.9724, 0.0146], ["C", "2i", 0.2762, 0.6655, 0.0066], ["C", "2i", 0.3437, 0.805, 0.9361], ["C", "2i", 0.3556, 0.6498, 0.4893], ["C", "2i", 0.3613, 0.2597, 0.7294], ["C", "2i", 0.434, 0.3876, 0.6122], ["C", "2i", 0.4814, 0.2183, 0.2117], ["N", "2i", 0.1338, 0.1115, 0.0794], ["N", "2i", 0.2147, 0.5534, 0.0705], ["N", "2i", 0.2934, 0.5376, 0.6007], ["N", "2i", 0.335, 0.2348, 0.3336], ["H", "2i", 0.0402, 0.803, 0.5249], ["H", "2i", 0.1986, 0.92, 0.5646], ["H", "2i", 0.1909, 0.2992, 0.7783], ["H", "2i", 0.2287, 0.8607, 0.351], ["H", "2i", 0.4183, 0.2487, 0.8399], ["H", "2i", 0.4193, 0.1307, 0.661]], "relaxed_in": "r²SCAN+rVV10", "starting_structure": "a measured one from the Crystallography Open Database"}, "values": {"band_gap_eV": 3.58, "gap_type": "direct", "valence_top_at": "zone-boundary point k = (0.5, 0.5, 0)", "conduction_bottom_at": "zone-boundary point k = (0.5, 0.5, 0)", "least_direct_gap_eV": 3.58, "band_gap_with_spin_orbit_eV": 3.58}, "ground_state": {"method": "r²SCAN+rVV10", "program": "dft", "energy_above_hull_meV_per_atom": 315, "band_gap_eV": 2.71, "magnetic_order": "none"}, "notes_on_the_results": {"notes": ["Spin–orbit coupling doesn't change the gap in r²SCAN on this structure, and so is taken not to change HSE06's.", "The remaining notes are on the crystal's structure and ground state.", "Its volume ends 8% smaller and its cell's c ends 6% shorter than in the measured structure from which it began. The calculation leaves out thermal and zero-point expansion."]}, "run_times": {"this_property": ["HSE06 single point with band energies (38 atoms, 36 k-points, bands at 6 k-points): 33 s on 32 vCPUs (AMD EPYC).", "r²SCAN single point, 2 runs (38 atoms): 8 s (24 k-points) and 16 s (96 k-points) on 16 vCPUs (AMD EPYC).", "r²SCAN single point with band energies, 3 runs (38 atoms, 24 k-points): from 9 s (bands at 24 k-points) to 15 s (bands at 104 k-points) on 16 vCPUs (AMD EPYC), summing to 37 s.", "r²SCAN+SOC single point with band energies (38 atoms, 24 k-points, with a search for the band edges over many further k-points): 21 s on 16 vCPUs (AMD EPYC).", "Together these used 39 vCPU-minutes.", "Of these, the runs added for a study of the band edges with spin–orbit coupling (methods run: r²SCAN, r²SCAN+SOC) used 22 vCPU-minutes.", "A calculation may also rest on runs that weren't added for it."]}}